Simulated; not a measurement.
{"formula": "Cs2KCrH6", "space_group": "Fm-3m", "property": "magnetic ordering temperature, exchange couplings and magnons", "method": {"name": "r²SCAN fit to collinear orders' energies, with a classical Monte Carlo", "program": "The DFT code and UppASD 6.0.2", "known_error": "On insulators in our tests, it came within a quarter of the measured ordering temperature for 8 of 17, and was mostly too high."}, "notes": ["The couplings are from the energies of collinear orders, with the relaxed crystal held. 10 runs were made, in cells of up to 40 atoms. The k-meshes have 16 to 36 points.", "The Curie–Weiss temperature is much rougher than an ordering temperature, and can have the wrong sign where couplings compete.", "A coupling's neighbours are the number of such pairs that an atom of its first site has, on average.", "With the same couplings, quantum spins S would have mean-field and Curie–Weiss temperatures (S + 1)/S times as large as these classical ones.", "For Cr, Mn, Fe and Ni, r²SCAN's couplings are about 1.2 to 2.2 times too strong (judging by Alaei et al., arXiv:2504.15764). Classical spins order too low, which partly hides that in the temperature.", "The remaining notes are on the crystal's structure and ground state.", "r²SCAN can choose the wrong magnetic order, or give one to a crystal that really has none."], "caution": "Some of these results are doubtful; see the notes after them.", "values": {"neel_temperature_K": 0.91, "mean_field_temperature_K": 1.5, "curie_weiss_temperature_K": -4.5, "model_keeps_the_order": true, "magnon_bandwidth_meV": 0.52, "mean_spins_with_what_they_induce_μB": {"Cr": 3.0}, "chief_couplings": [{"pair": "Cr–Cr", "distance_Å": 6.31, "neighbours": 12, "spins": "half opposed", "J_meV": -0.06}, {"pair": "Cr–Cr", "distance_Å": 8.92, "neighbours": 6, "spins": "opposed", "J_meV": -0.06}]}, "structure": {"cell": {"a": 8.924}, "sites": [["Cs", "8c", 0.25, 0.25, 0.25], ["K", "4a", 0, 0, 0], ["Cr", "4b", 0.5, 0.5, 0.5], ["H", "24e", 0.3023, 0, 0]], "relaxed_in": "r²SCAN", "starting_structure": "a calculated one from the Alexandria database"}, "ground_state": {"method": "r²SCAN", "program": "dft", "energy_above_hull_meV_per_atom": 0, "magnetic_order": "antiferromagnetic"}, "notes_on_the_results": {"notes": ["They are fitted to E = −Σ J e·e over pairs of unit vectors, so a positive J favours parallel spins. There are 2 couplings, out to 8.9 Å, which take in those of longer bonds. The fit misses the energies by 0.00 meV per spin, where those energies span 0.78 meV per spin.", "All of one atom's couplings add up to: Cr +0.39 meV. In such a sum each counts as positive where it favours this order. In the model, parallel spins lie 0.78 meV per spin above this order, with the structure held.", "In the model this order is stable against every small turn, so no spiral, canting or other order lies lower.", "The order's stiffness depends on distant couplings, which stand in for all longer ones, so the Monte Carlo's figure is rough. Couplings that oppose this order cancel 50% of those that favour it. The Monte Carlo's figure is sensitive to errors in that share.", "The magnons are from linear spin-wave theory without anisotropy, and long waves travel at 0.40 km/s in the fastest direction and 0.20 in the slowest. But the long waves depend too much on distant couplings for that to be given as a value.", "The remaining notes are on the crystal's structure and ground state.", "Without a U, the gap in r²SCAN of a compound with moments on an open d shell can be several times too narrow."]}, "run_times": {"this_property": ["r²SCAN single point, 6 runs (spin-polarised): from 13 s (20 atoms, 36 k-points) to 26 s (40 atoms, 16 k-points) on 4 vCPUs (Intel Xeon), summing to 1.8 min.", "r²SCAN single point, 4 runs (40 atoms, spin-polarised): from 6 s (18 k-points) to 14 s (16 k-points) on 16 vCPUs, summing to 46 s.", "UppASD, classical Heisenberg Monte Carlo temperature scan with the model's ground state and spin waves (2 spins and 18 couplings per cell, supercells of some thousands of spins): 24 s on 16 vCPUs (AMD EPYC).", "Together these used 26 vCPU-minutes."]}}